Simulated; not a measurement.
{"formula": "Sr2Pd4AsP3", "space_group": "P-4m2", "property": "electric field gradients and quadrupole couplings", "method": {"name": "r²SCAN", "program": "dft", "known_error": "In our tests on 74 crystals, 83 quadrupole couplings of various elements lay typically 10% from the measured ones, and within 25% four times in five, though small ones can be far off."}, "notes": ["The gradients are for atoms at rest. Vzz is the tensor's principal value of largest size. A coupling is the size of eQVzz/h, for the isotope's tabulated quadrupole moment Q (Stone, IAEA, INDC(NDS)-0833, 2021). A site's number counts its element's sites in the structure's order."], "caution": "Some of these results are doubtful; see the notes after them.", "structure": {"cell": {"a": 4.348, "c": 9.824}, "sites": [["Sr", "2g", 0, 0.5, 0.2507], ["Pd", "1a", 0, 0, 0], ["Pd", "1b", 0.5, 0.5, 0], ["Pd", "2g", 0, 0.5, 0.6253], ["As", "1c", 0.5, 0.5, 0.5], ["P", "1d", 0, 0, 0.5], ["P", "2g", 0, 0.5, 0.8718]], "relaxed_in": "r²SCAN", "starting_structure": "a calculated one from the Alexandria database"}, "values": {"sites": {"Sr": {"Vzz_1e21_V_per_m2": 0.56, "asymmetry": 0.14, "isotope": "87Sr", "quadrupole_coupling_size_MHz": 4.11, "highest_NQR_line_MHz": 0.685}, "Pd1": {"Vzz_1e21_V_per_m2": null}, "Pd2": {"Vzz_1e21_V_per_m2": null}, "Pd3": {"Vzz_1e21_V_per_m2": null}, "As": {"Vzz_1e21_V_per_m2": -14.4, "asymmetry": 0.0, "Vzz_axis": "along c", "isotope": "75As", "quadrupole_coupling_size_MHz": 108, "highest_NQR_line_MHz": 54.1}, "P1": {"Vzz_1e21_V_per_m2": -5.04, "asymmetry": 0.0}, "P2": {"Vzz_1e21_V_per_m2": 0.99, "asymmetry": 0.3}}}, "ground_state": {"method": "r²SCAN", "program": "dft", "energy_above_hull_meV_per_atom": 60, "magnetic_order": "none"}, "notes_on_the_results": {"notes": ["In 10²¹ V/m², Vzz comes out as +1.61 (asymmetry 0.00) at Pd1, +1.3 (asymmetry 0.00) at Pd2 and −2.22 (asymmetry 0.06) at Pd3. That isn't given as a value, since it's what is left of large parts that cancel, on which our codes have disagreed.", "By Löwdin's projections, As's p orbital along the axis of Vzz holds 1.31 electrons, and the two across it 1.08 each on average. These counts move charge from anions to cations, so they compare only between sites with like neighbours, and to about 0.03 electron. In our tests such counts followed large changes of a gradient, but not always those of about 10%.", "At Sr, P1 and P2, a coarser mesh of k-points may change the gradient by up to a quarter, or by 0.04 × 10²¹ V/m² where it is small."]}, "run_times": {"this_property": ["r²SCAN single point with electric field gradients (10 atoms, 2,250 k-points): 26 s on 16 vCPUs (AMD EPYC).", "r²SCAN single point with electric field gradients (10 atoms, 1,024 k-points): 52 s on 4 vCPUs (AMD EPYC).", "r²SCAN single point (10 atoms, 486 k-points): 42 s on 4 vCPUs (AMD EPYC).", "Together these used 13 vCPU-minutes."]}}